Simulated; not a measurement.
{"formula": "Cs2NiFeS4", "space_group": "Fddd", "property": "relaxed structure and formation energy", "method": {"name": "r²SCAN+rVV10", "program": "dft"}, "notes": ["A learned potential took the relaxation's first steps, and DFT finished it. No distortion of lower symmetry was looked for, except any that an order of spins or orbitals brings, so the crystal may be unstable against one.", "The hull is built from a list of measured and predicted phases of these elements, in the same method. Most of those were relaxed by a learned potential and then loosely by DFT, which in a few left the potential's cell as it was.", "In our tests the cohesive energies of 22 transition metals missed by 0.4 eV per atom on average, and a compound carries its elements' errors in proportion.", "Our list of phases has no other structure of this formula, so none was compared.", "r²SCAN's large moments can open a gap in a chalcogenide or pnictide of Fe, Co or Ni that is really a metal, as FeSe is, though a real gap may also be over twice as wide.", "r²SCAN+rVV10 can choose the wrong magnetic order, or give one to a crystal that really has none."], "values": {"formation_energy_eV_per_atom": -0.951, "energy_above_hull_meV_per_atom": 48, "cohesive_energy_eV_per_atom": 3.91, "band_gap_eV": 0.66, "gap_is_direct": false, "least_direct_gap_eV": 0.69, "density_g_per_cm3": 3.74, "volume_Å3_per_atom": 28.2, "magnetic_order": "antiferromagnetic", "kind_of_order_is_decided_in_this_method": true, "net_moment_μB_per_formula_unit": 0.0, "dimensions_of_bonding": 3, "is_polar": false, "nearest_neighbours_Å": {"Ni–S": 2.2, "Fe–S": 2.21, "Cs–S": 3.54}, "neighbours": {"Cs": "8 S at 3.54 to 3.68 Å", "Ni": "4 S at 2.20 Å and 2 Fe at 2.76 Å [NiS₄ tetrahedron, angles 103 to 113°]", "Fe": "4 S at 2.21 Å and 2 Ni at 2.76 Å [FeS₄ tetrahedron, angles 102 to 114°]", "S": "1 Ni at 2.20 Å, 1 Fe at 2.21 Å (Ni–S–Fe 77°) and 4 Cs at 3.54 to 3.68 Å"}, "lowest_mixture_of_other_formulas": [{"formula": "CsFeS2", "space_group": "Immm", "share_of_atoms": 0.5, "formation_energy_eV_per_atom": -1.096, "structure_is_from": "the Materials Project"}, {"formula": "Cs2Ni3S4", "space_group": "Fmmm", "share_of_atoms": 0.338, "formation_energy_eV_per_atom": -0.908, "structure_is_from": "the Materials Project"}, {"formula": "Cs2S3", "space_group": "Cmc2_1", "share_of_atoms": 0.125, "formation_energy_eV_per_atom": -1.021, "structure_is_from": "the Materials Project"}, {"formula": "NiS2", "space_group": "Pa-3", "share_of_atoms": 0.037, "formation_energy_eV_per_atom": -0.46, "structure_is_from": "the Materials Project"}], "energy_above_that_mixture_meV_per_atom": 48}, "structure": {"origin_choice": 2, "cell": {"a": 5.516, "b": 13.582, "c": 24.091}, "sites": [["Cs", "16g", 0.125, 0.125, 0.3023], ["Ni", "8a", 0.125, 0.125, 0.125], ["Fe", "8b", 0.125, 0.125, 0.625], ["S", "32h", 0.1274, 0.2853, 0.8247]], "relaxed_in": "r²SCAN+rVV10", "before_relaxation": {"source": "a calculated one from the Alexandria database", "space_group": "Fddd", "origin_choice": 2, "cell": {"a": 5.421, "b": 14.067, "c": 24.537}, "sites": [["Cs", "16g", 0.125, 0.125, 0.3023], ["Ni", "8a", 0.125, 0.125, 0.125], ["Fe", "8b", 0.125, 0.125, 0.625], ["S", "32h", 0.1205, 0.288, 0.8257]]}}, "notes_on_the_results": {"notes": ["Through its 4 S, Ni shares edges with 2 Fe. Through its 4 S, Fe shares edges with 2 Ni. That count leaves out Cs.", "The formation energy is relative to bcc Cs, ferromagnetic fcc Ni, ferromagnetic bcc Fe and orthorhombic S₈.", "The band gap is indirect, from the zone-boundary point k = (0.5, 0.5, 0.5) to a point near k = (0.45, 0, 0). At their nearest, the two edges' k-points lie 0.27 Å⁻¹ apart. The least direct gap lies at the zone-boundary point k = (0.5, 0.5, 0.5). Here k is in the reciprocal axes of the conventional cell."], "on_the_method": {"known_error": "On compounds with a large volume per atom in our tests, it missed measured formation enthalpies by 0.06 eV per atom and volumes by 1.7% on average. Its competing phases and elements may have used any of our builds. Put on one zero, their energies agreed within 0.13 meV per atom in nine of ten, but about one magnetic run in fifty ended in another state."}}, "run_times": {"relaxation_and_ground_state": ["The learned potential PET-OMat, first guess at the structure, which DFT may not use (16 atoms): 12 s on 4 vCPUs (AMD EPYC).", "r²SCAN+rVV10 single point (16 atoms, 20 k-points, spin-polarised): 8.7 min on 4 vCPUs (Intel Xeon).", "r²SCAN+rVV10 relaxation (16 atoms, 48 k-points, spin-polarised, 6 steps): 34 s on 16 vCPUs (Intel Xeon).", "r²SCAN+rVV10 single point, 12 runs (spin-polarised): from 11 s (16 atoms, 40 k-points, light settings) to 32 s (32 atoms, 20 k-points, light settings) on 16 vCPUs (Intel Xeon), summing to 4.0 min.", "r²SCAN+rVV10 single point, 7 runs (16 atoms, 30 k-points, light settings): from 15 s to 39 s (spin-polarised) on 4 vCPUs (Intel Xeon), summing to 3.4 min.", "r²SCAN+rVV10 single point with band energies, 3 runs (16 atoms, 80 k-points, spin-polarised): from 37 s (bands at 17 k-points) to 86 s (bands at 74 k-points) on 16 vCPUs (Intel Xeon), summing to 3.1 min.", "Together these used 2.9 vCPU-hours."]}}